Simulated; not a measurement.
{"formula": "Ca2Ag3AlGe4", "space_group": "P-4m2", "property": "optical response and colour of a metal", "method": {"name": "r²SCAN", "program": "dft", "known_error": "In our tests on 21 metals, its reflectance near 633 nm missed the measured one by 4 percentage points in the median, but by 19 to 28 in copper, TiN and AuAl₂, and in an earlier test by 38 in VN."}, "notes": ["The spectrum is that of independent particles, without local fields or spin–orbit coupling. The free electrons' damping isn't calculated, but taken as 0.1 eV. The transitions between bands are smeared by 0.1 eV, and their lifetimes, which would smooth peaks and dips, are left out.", "A reflectance is a flat surface's at normal incidence, and the colour is that of its mirror reflection in daylight. They and ε are means over polarisations. The film is free-standing and has that mean ε, and the sunlight is AM1.5G. The sphere is far smaller than the wavelength, and a value for a range is a mean over photon energy. The dip is the lowest clear local minimum from 390 to 750 nm, and its place is only rough.", "r²SCAN puts the filled d bands of Ag too high, so any transitions from them begin too low, in a true metal by some tenths of an eV.", "The lowest plasmon is taken as the first energy at which ε₁ rises through zero with an ε₂ under 2, or under 5 if that zero is sharp. The strongest peak of energy loss can lie far higher. Over 8 eV ε₁ often grazes zero, so the plasmon can be many eV wide, and another zero could have counted. Its energy hasn't been tested against measurement."], "values": {"unscreened_plasma_energy_of_free_electrons_eV": 4.65, "least_unscreened_plasma_energy_over_polarisations_eV": 1.51, "polarisation_of_plasmon_and_onset": "across c", "lowest_plasmon_eV": 13.74, "interband_onset_eV": null, "reflectance_percent": {"450 nm": 48, "550 nm": 42, "633 nm": 48, "650 nm": 50}, "permittivity_at_633_nm": {"ε1": 3.7, "ε2": 16}, "dip_in_reflectance": {"wavelength_nm": 540, "reflectance_percent": 42}, "interband_ε2": {"0.5 eV": 32, "0.75 eV": 23, "1 eV": 17, "1.25 eV": 12, "1.5 eV": 10, "2 eV": 16, "3 eV": 19, "5 eV": 5.9}, "colour_CIELAB": {"L*": 72, "a*": 5, "b*": -4, "C*": 7}, "sunlight_absorbed_by_an_opaque_piece_percent": 43, "daylight_through_a_10_nm_film_percent": 28, "width_of_hyperbolic_range_eV": 0.76, "absorption_of_a_small_sphere_in_water_um2_per_um3": {"400 to 700 nm": 15, "700 to 1350 nm": 6.4}, "mean_interband_ε2_from_800_to_2500_nm": 18}, "structure": {"cell": {"a": 4.185, "c": 11.591}, "sites": [["Ca", "2g", 0, 0.5, 0.2462], ["Ag", "1a", 0, 0, 0], ["Ag", "2g", 0, 0.5, 0.6443], ["Al", "1b", 0.5, 0.5, 0], ["Ge", "1c", 0.5, 0.5, 0.5], ["Ge", "1d", 0, 0, 0.5], ["Ge", "2g", 0, 0.5, 0.862]], "relaxed_in": "r²SCAN", "starting_structure": "a guess, made by putting other elements into a known structure and scaling its cell"}, "ground_state": {"method": "r²SCAN", "program": "dft", "energy_above_hull_meV_per_atom": 71, "magnetic_order": "none"}, "notes_on_the_results": {"notes": ["The free electrons' plasma energy is 4.65 eV (5.6 across c and 1.5 along c). The plasmon is given for light polarised across c, where the crystal conducts best. That polarisation's ε₁ first rises through zero at 2.06 eV, but with an ε₂ of 9.3 that is too damped to count as a plasmon. The lowest zero that is sharp, or has little loss, is the plasmon at 13.74 eV.", "Up to 8 eV, the mean ε₂ of the transitions between bands has a local peak of 19 at 3.0 eV. For light polarised across c, the ε₂ of the transitions between bands is already over 1 at 0.3 eV, the lowest energy that is looked at, so no onset is given. A clear window, in which it stays under 1 just above the plasmon, is looked for only where the plasmon lies under 5 eV.", "At 633 nm, by axis, ε is −1.4 + 9.5i across c and 14 + 29i along c. Depending on the polarisation, it reflects 45% across c and 55% along c, a contrast of 11 points by the unrounded values.", "Between 0.5 and 5 eV, a small sphere of it in water absorbs with its most prominent peak at 2.02 eV, where its cross-section for each volume is 16 μm² per μm³ and ε is −0.51 + 9.3i for the polarisation that absorbs most. By 5 eV that cross-section has risen further, to 91. The sphere's plasmon needs ε₁ near −3.5 and a small ε₂.", "From 0.69 eV to 1.45 eV the crystal is hyperbolic: ε₁ is negative for one polarisation and positive for another, and in both larger in size than ε₂. The loss matters least at 1.22 eV, where ε is −19 + 14i across c and 17 + 13i along c. Its lower end is set by the positive ε₁, and just beyond it ε is 18 + 18i along c. Its upper end is set by the negative ε₁, and just beyond it ε is −10 + 10i across c."]}, "run_times": {"this_property": ["r²SCAN single point with independent-particle optics (10 atoms, 288 k-points, 138 bands, k·p interpolation between the k-points): 1.7 min on 4 vCPUs (AMD EPYC)."]}}